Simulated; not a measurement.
{"formula": "CoSO4", "space_group": "Pnma", "property": "lattice thermal conductivity", "of": {"temperature_K": 300}, "method": {"name": "the phonons' Boltzmann equation with three-phonon, four-phonon and isotope scattering but none by spins, and wave-like tunnelling between branches, on forces from r²SCAN+U", "program": "The DFT code, phono3py 4.13 and FourPhonon 1.3, with our own scripts for the force constants", "known_error": "In our test of r²SCAN near 300 K on 44 crystals that are bonded in three dimensions, it lay typically 13% above single crystals' measured values and 50% above polycrystals', and one in ten was off by a factor of 2. None of those was a metal or a magnet, or held hydrogen."}, "notes": ["The conductivity is a mean over directions, for the perfect lattice as it is at 0 K, whether or not that survives to this temperature.", "The force constants were fitted to the forces in 58 randomly displaced supercells, with Born charges found by perturbation theory with PBEsol+U, on the crystal as relaxed in that, with a U of 3.32 eV on Co.", "The forces are those of the antiferromagnetic state that was calculated, at 0 K. Heat that the spins carry is left out, and so is their scattering of phonons. That scattering would lower the lattice's part, above all where the spins are disordered. In our test at 300 K, MnF₂, MnO and MnTe, and NiO and Fe₂O₃ with a U, came out at 0.7 to 1.4 times their measured conductivities, but Cr₂O₃ at 3.4 times.", "The strongest bonds set the cubic forces' share, which says little of a loosely held atom.", "The carriers' medians are weighted by the heat that each mode carries, and that of the free path needn't be the product of the other two. These medians follow whichever modes still carry the heat, so more scattering can raise them.", "Branches are counted from the lowest at each wavevector.", "The phonons' mesh has 225 wavevectors, and a listed mode's share of the heat is that of all its equivalent wavevectors together. The modes nearest Γ also stand for the longer waves that the mesh misses, so their shares, and those of the lowest frequencies, depend on the mesh.", "Tunnelling between branches is in the conductivity, and is left out of the shares of the heat and of the medians.", "The grains' walls are taken to scatter every phonon. The values by axis within one grain have the bulk crystal's tunnelling.", "An element's sites are numbered in the order in which the structure lists them.", "The heat capacity and the diffusivity too are the vibrations' alone.", "Wavevectors q are in the reciprocal axes of the conventional cell.", "The remaining notes are on the crystal's structure and ground state.", "In our tests on oxides, the gap in r²SCAN with a U missed measured ones by 0.5 eV on average, and was about as often too wide as too narrow.", "r²SCAN+U can choose the wrong magnetic order, or give one to a crystal that really has none."], "structure": {"cell": {"a": 8.637, "b": 6.693, "c": 4.745}, "sites": [["Co", "4a", 0, 0, 0], ["S", "4c", 0.1792, 0.25, 0.4784], ["O", "4c", 0.1259, 0.25, 0.7762], ["O", "4c", 0.3533, 0.25, 0.4621], ["O", "8d", 0.1259, 0.0665, 0.341]], "relaxed_in": "r²SCAN+U (U = 2.3 eV on Co)", "starting_structure": "a measured one from the Crystallography Open Database"}, "values": {"conductivity_W_per_m_K": 2.9, "conductivity_by_axis_W_per_m_K": {"a": 3.4, "b": 2.7, "c": 2.6}, "isotopically_pure_conductivity_W_per_m_K": 2.9, "conductivity_in_100_nm_grains_W_per_m_K": 2.3, "conductivity_by_axis_within_one_100_nm_grain_W_per_m_K": {"a": 2.6, "b": 2.4, "c": 2.1}, "frequency_below_which_heat_is_carried_in_100_nm_grains_cm-1": {"50%": 82, "90%": 222}, "percent_of_heat_by_the_lowest_three_branches_in_100_nm_grains": 51, "lattice_thermal_diffusivity_mm2_per_s": 1.2, "isochoric_heat_capacity_MJ_per_m3_K": 2.36, "heat_carriers": {"median_free_path_nm": 11, "median_speed_km_per_s": 3.1, "median_lifetime_ps": 4.0, "percent_of_heat_capacity_that_carries_half_the_heat": 0.98}, "frequency_below_which_heat_is_carried_cm-1": {"50%": 70, "90%": 206}, "percent_of_heat_by_frequency_cm-1": {"0 to 50": 29, "50 to 100": 36, "100 to 150": 19, "150 to 200": 5, "200 to 250": 5, "250 to 300": 2, "over 300": 4}, "percent_of_heat_by_branch": {"1": 19, "2": 20, "3": 21, "4": 6, "5": 2, "6": 3, "7 to 72": 30}, "modes_that_carry_the_most_heat": [{"branch": 3, "at": "q = (1/5, 0, 0)", "equivalent_wavevectors": 2, "frequency_cm-1": 55, "speed_km_per_s": 6.9, "lifetime_ps": 17, "percent_of_heat": 6.9}, {"branch": 3, "at": "q = (1/5, 0, 1/9)", "equivalent_wavevectors": 4, "frequency_cm-1": 70, "speed_km_per_s": 5.6, "lifetime_ps": 7.9, "percent_of_heat": 3.9}, {"branch": 3, "at": "q = (0, 0, 1/9)", "equivalent_wavevectors": 2, "frequency_cm-1": 44, "speed_km_per_s": 5.5, "lifetime_ps": 15, "percent_of_heat": 3.8}, {"branch": 1, "at": "q = (1/5, 0, 1/9)", "equivalent_wavevectors": 4, "frequency_cm-1": 35, "speed_km_per_s": 3.2, "lifetime_ps": 24, "percent_of_heat": 3.8}, {"branch": 2, "at": "q = (1/5, 0, 0)", "equivalent_wavevectors": 2, "frequency_cm-1": 26, "speed_km_per_s": 3.2, "lifetime_ps": 34, "percent_of_heat": 3.0}, {"branch": 2, "at": "q = (0, 0, 1/9)", "equivalent_wavevectors": 2, "frequency_cm-1": 28, "speed_km_per_s": 3.5, "lifetime_ps": 28, "percent_of_heat": 2.9}, {"branch": 1, "at": "q = (0, 1/5, 1/9)", "equivalent_wavevectors": 4, "frequency_cm-1": 40, "speed_km_per_s": 3.2, "lifetime_ps": 16, "percent_of_heat": 2.9}, {"branch": 2, "at": "q = (1/5, 1/5, 0)", "equivalent_wavevectors": 4, "frequency_cm-1": 43, "speed_km_per_s": 3.3, "lifetime_ps": 13, "percent_of_heat": 2.6}], "heat_capacity_weighted_anharmonic_linewidth_percent_of_frequency": 2.9, "cubic_forces_at_classical_thermal_displacements_percent_of_harmonic": 13, "four_phonon_percent_of_heat_carrying_phonons_scattering": 13, "tunnelling_percent_of_conductivity": 14}, "ground_state": {"method": "r²SCAN+U", "program": "dft", "energy_above_hull_meV_per_atom": 0, "magnetic_order": "antiferromagnetic"}, "notes_on_the_results": {"notes": ["The conductivity would be 15% higher without four-phonon scattering, and 1% higher in the relaxation-time approximation.", "Our own correction for the longest sound waves, which phono3py's mesh samples poorly, gives 14% of the conductivity.", "Tunnelling isn't calculated again for the mean values without four-phonon scattering, with one isotope of each element and in grains, but is held at 0.39 W/(m K).", "By the fitted force constants, the lowest optical mode at Γ is 75 cm⁻¹, moving the atoms mostly along c, with 47% of its kinetic energy on O (30% on O3 and 17% on O1), 37% on Co and 16% on S; and the lowest mode of the waves that double the cell, at q = (1/2, 0, 0), is 56 cm⁻¹, moving the atoms mostly along c, with 44% of its kinetic energy on O (27% on O3 and 14% on O1), 36% on Co and 19% on S.", "A separate calculation of its harmonic spectrum, by frozen waves, found no imaginary mode at its own wavevectors."]}, "run_times": {"this_property": ["Drawing of randomly displaced supercells: 2 s on 4 vCPUs (Intel Xeon).", "r²SCAN+U single point, 62 runs (spin-polarised): from 30 s (120 atoms, 2 k-points) to 3.2 min (120 atoms, 4 k-points) on 16 vCPUs, summing to 65 min.", "PBEsol+U single point, 4 runs (24 atoms, spin-polarised): from 10 s (24 k-points, light settings) to 18 s (36 k-points) on 4 vCPUs (AMD EPYC), summing to 53 s.", "PBEsol+U single point (24 atoms, 144 k-points, spin-polarised): 16 s on 16 vCPUs (AMD EPYC).", "PBEsol+U search for the lowest filling of the orbitals, 2 runs (24 atoms, 12 k-points, spin-polarised, light settings): 11 to 61 s each on 4 vCPUs (AMD EPYC).", "PBEsol+U relaxation (24 atoms, 36 k-points, spin-polarised, 6 steps): 15 s on 16 vCPUs (AMD EPYC).", "PBEsol+U single point with band energies, 4 runs (24 atoms, 144 k-points, spin-polarised): from 16 s (bands at 3 k-points) to 29 s (bands at 82 k-points) on 16 vCPUs (AMD EPYC), summing to 93 s.", "PBEsol+U DFPT permittivity and Born charges with their ground state (24 atoms, 36 k-points, spin-polarised): 2.5 min on 16 vCPUs (AMD EPYC).", "phono3py and FourPhonon, phonon Boltzmann transport with three-phonon scattering and randomly sampled four-phonon processes, after a fit of force constants to given forces (24 atoms, 225 three-phonon q-points): 4.4 min on 16 vCPUs (AMD EPYC).", "Together these used 20 vCPU-hours."]}}